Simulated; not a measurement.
{"formula": "LaYO3", "space_group": "Pnma", "property": "band gap under pressure", "method": {"name": "r²SCAN, from cells of slightly less and more volume with the shape and atoms relaxed, at 0 K", "program": "dft", "known_error": "In our tests of r²SCAN on nine mostly stiff crystals without moments, the gap's dE/d ln V was on average 1.0 eV from the measured one and its dE/dP 7 meV per GPa, though a soft crystal's error per GPa can be many times that."}, "notes": ["The remaining notes are on the crystal's structure and ground state.", "The gap in r²SCAN is typically 20 to 30% too narrow, by our tests."], "values": {"gap_slope_with_pressure_meV_per_GPa": 9.6, "gap_slope_with_log_volume_eV": -1.37, "least_direct_gap_slope_with_log_volume_eV": -1.19, "hydrostatic_bulk_modulus_GPa": 143}, "structure": {"cell": {"a": 6.089, "b": 8.526, "c": 5.885}, "sites": [["La", "4c", 0.0489, 0.25, 0.4844], ["Y", "4a", 0, 0, 0], ["O", "4c", 0.4405, 0.25, 0.6296], ["O", "8d", 0.1938, 0.569, 0.692]], "relaxed_in": "r²SCAN", "starting_structure": "a calculated one from the Materials Project"}, "ground_state": {"method": "r²SCAN", "program": "dft", "energy_above_hull_meV_per_atom": 16, "band_gap_eV": 4.97, "magnetic_order": "none"}, "notes_on_the_results": {"notes": ["With 2% less and more volume (steps of 0.02 in ln V), and the shape and atoms relaxed, the pressure changes by +2.98 and −2.73 GPa, which is a bulk modulus of 143 GPa. Each 1% of volume changes a by 0.25%, b by 0.47% and c by 0.28%.", "The r²SCAN gap changes by +26 meV when squeezed and by −29 meV when stretched, so dE/d ln V is −1.37 eV and dE/dP is 9.6 meV per GPa.", "The least direct gap changes by +22 meV when squeezed and by −25 meV when stretched, so its dE/d ln V is −1.19 eV and its dE/dP is 8.3 meV per GPa."]}, "run_times": {"this_property": ["r²SCAN relaxation in a fixed cell, 8 runs (20 atoms, 144 k-points): from 17 s (1 step) to 90 s (6 steps) on 16 vCPUs, summing to 5.8 min.", "r²SCAN single point with band energies, 3 runs (20 atoms, 36 k-points, bands at 50 k-points): 10 to 15 s each on 16 vCPUs, summing to 37 s.", "Together these used 1.7 vCPU-hours."]}}